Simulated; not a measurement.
{"formula": "CeOS", "space_group": "P4/nmm", "property": "electric field gradients and quadrupole couplings", "method": {"name": "r²SCAN", "program": "dft", "known_error": "In our tests on 74 crystals, 83 quadrupole couplings of various elements lay typically 10% from the measured ones, and within 25% four times in five, though small ones can be far off."}, "notes": ["The gradients are for atoms at rest. Vzz is the tensor's principal value of largest size. A coupling is the size of eQVzz/h, for the isotope's tabulated quadrupole moment Q (Stone, IAEA, INDC(NDS)-0833, 2021).", "Spin–orbit coupling is left out, which can move the gradients at and beside Ce. In our tests it moved some heavy elements' by next to nothing, and Bi's in Bi₂Se₃ by over half."], "caution": "The crystal's structure or ground state is in some doubt; see the notes after the results.", "structure": {"origin_choice": 2, "cell": {"a": 3.878, "c": 6.666}, "sites": [["Ce", "2c", 0.25, 0.25, 0.1943], ["O", "2a", 0.75, 0.25, 0], ["S", "2c", 0.25, 0.25, 0.6348]], "relaxed_in": "r²SCAN", "starting_structure": "a calculated one from the Alexandria database"}, "values": {"sites": {"Ce": {"Vzz_1e21_V_per_m2": null}, "O": {"Vzz_1e21_V_per_m2": 0.7, "asymmetry": 0.0, "Vzz_axis": "along c", "isotope": "17O", "quadrupole_coupling_size_MHz": 0.436, "highest_NQR_line_MHz": 0.131}, "S": {"Vzz_1e21_V_per_m2": -2.14, "asymmetry": 0.0, "isotope": "33S", "quadrupole_coupling_size_MHz": 3.6, "highest_NQR_line_MHz": 1.8}}}, "ground_state": {"method": "r²SCAN", "program": "dft", "energy_above_hull_meV_per_atom": 0, "magnetic_order": "none"}, "notes_on_the_results": {"notes": ["In 10²¹ V/m², Vzz comes out as +0.42 (asymmetry 0.00) at Ce. That isn't given as a value, since the f shell may be partly filled, and this calculation can't be relied on for which of its orbitals are filled.", "By Löwdin's projections, O's p orbital along the axis of Vzz holds 1.59 electrons, and the two across it 1.60 each on average. These counts move charge from anions to cations, so they compare only between sites with like neighbours, and to about 0.03 electron. In our tests an imbalance of under 0.2 electron followed the gradient poorly.", "The remaining notes are on the crystal's structure and ground state.", "In r²SCAN, a gap as narrow as this crystal's is often half the real one, or less."]}, "run_times": {"this_property": ["r²SCAN single point with electric field gradients (6 atoms, 384 k-points): 21 s on 4 vCPUs (Intel Xeon).", "r²SCAN single point (6 atoms, 384 k-points): 15 s on 4 vCPUs (Intel Xeon).", "Together these used 2.4 vCPU-minutes."]}}